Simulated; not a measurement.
{"subject": "A step of wet etching: the Si–Si bond of SiH₂(SiH₃)–SiH₃, attacked in water by water, with 2 further water molecules", "context": "The cluster is a free molecule that stands for one site of silicon, with no lattice to hold it. The etchant is met in rinses and every aqueous bath. Clusters and etchants are crossed systematically, so this needn't be a workable etch, and one step's rate isn't a film's etch rate.", "cluster_smiles": "[SiH3][SiH2:1][SiH3:2]", "etchant_smiles": "[OH2:3]", "numbered_atoms": "1 is the centre, 2 leaves it, and 3 or an atom like it attacks. Protons on N, O, S and halogens are free to move, so the names are of the starting forms.", "total_charge": 0, "method": {"search": "A learned potential (OrbMol-v2), with a correction for the solvent that we fitted to DFT, searched at random for the complexes, intermediates and saddles, with protons passing directly or by way of the other molecules. It kept only paths on which the named etchant breaks the named bond, though a water may bind the centre too, and which leave the cluster's other bonds whole. So an attack by another of the molecules, on another bond or on a capping group may be faster. Most of that search ran on a quicker network that we taught to copy the potential, which then refined the lowest. All structures are closed shells, so no path by way of radicals, or of the solid's own electrons and holes, was searched.", "structures_and_vibrations": "B3LYP-D4 in PySCF, in a C-PCM continuum of water with SMD's radii (but at least 2 Å for metals), then converged the lowest candidates, followed each saddle downhill to both its ends by relaxations in short steps, and gave the vibrations, by differences of its forces. Its basis is def2-SVP on H to F, and def2-TZVP on heavier atoms without the main groups' f functions, with diffuse functions on N, chalcogens and halogens. Every structure, vibration and energy here is from DFT or beyond. ", "energies": "Final energies are single points by PySCF, in the def2-TZVPD basis with density fitting, in SMD's continuum of water at 25 °C, with SMD18's radii for Br and I and at least 2 Å for each metal. Elements past Kr have def2's scalar-relativistic core potentials, and there is no other relativity, no spin–orbit coupling and no counterpoise correction. The second continuum is C-PCM, with 1.2 times the van der Waals radii (1.32 Å for H, and at least 2.4 Å for metals) and no surface tensions. The values in a vacuum are on the same structures. There most ions with two or more negative charges don't bind their last electrons, which only the basis holds in. CCSD(T) is a composite estimate of its basis limit in a vacuum, with ωB97M-V's solvation energy added: Hartree–Fock in quadruple zeta, MP2's correlation extrapolated from triple and quadruple zeta (both by PySCF), and Psi4's DLPNO-CCSD(T) less its local MP2 in triple zeta, with its normal cut-offs, but for a tight one on pairs and looser ones on triples. The bases are jun-cc-pV(n+d)Z for H, B to F and Al to Cl, cc-pwCVnZ for the d block, and aug-cc-pwCVnZ less its highest diffuse shell for the heavier p block, with core potentials from Cu on. The d block's outer cores and the heavier p block's d shells are correlated, and other cores are frozen. On 14 small reactions of ours, the local approximation was 0.014 eV (0.6% of their mean size) from canonical CCSD(T) on average, and at most 0.04 eV (3%), and bound every complex a little too weakly.", "charges_and_bond_orders": "Charges, Wiberg's bond orders (both in intrinsic atomic orbitals) and frontier levels are ωB97M-V's in SMD. Atoms are numbered by their lines in that point's own structure, and angles are in degrees.", "free_energies": "A free energy adds to each method's energy the zero-point and thermal terms of a rigid rotor and harmonic oscillator, with Grimme's free-rotor entropy for soft modes, at 1 mol/L. Each state is the lowest arrangement that was found for it, with no symmetry number or entropy of conformers, so values are for one bond. Changes of conformer and of hydrogen bonds, the moves of protons away from an intermediate's centre or within the reactants' and products' complexes, and a metal's uptake of water are all taken to be fast.", "barriers_and_rates": "The barrier is the largest rise in free energy along the path, from the separate reactants, their complex, or any intermediate that is reached before that rise's top. B3LYP-D4, with estimated thermal terms, judges which minima off the path are so reached. But where such a minimum seemed deep enough to raise the barrier, and its way in lay within about 30 kJ/mol of that top, ωB97M-V at 25 °C settles it for all methods. Every method's barrier is along the path that is lowest by ωB97M-V, which needn't be its own lowest. Rates are Eyring's, with no tunnelling or recrossing. The continuum is that of pure water at 25 °C at every temperature, which is a rough stand-in for a hot or concentrated bath, and its own entropy is counted in the energy. Bringing molecules together costs a gas's entropy here, so a barrier from the separate reactants probably grows too fast with temperature, by roughly 15 kJ/mol in 100 K, and these rates give no reliable activation energy."}, "known_errors": "These calculations missed their check against measurements, in every method. On 31 measured rates of molecules in water, ωB97M-V's barriers are 13 kJ/mol (17%) off on average, which is over a hundredfold in rate. It orders 49 of 53 clearly different pairs of molecules' rates rightly, but its differences are about as far off as the measured ones are large. Against 19 etch rates of Si, Ge and their compounds, each taken as one site's barrier, it's 27 kJ/mol (30%) off, and orders only 16 of 21 clear pairs rightly, so it doesn't predict selectivities. Its 22 activation energies are 30 kJ/mol (51%) too low on average. No molecule tested an oxidation, fluoride's attack on Si, or any bond of Si or Ge but Si–O, and nothing tested HfO₂, ZrO₂, a low-k film or any III–V compound but AlN. For Si–Si and Si–H bonds, ωB97M-V's barriers are 4 kJ/mol (5%) off on average against five etch rates of silicon, in baths with no oxidant. In our own tests, three new searches in place of the one, with an earlier and less thorough way of following them up, moved 102 barriers by 4 kJ/mol (6%) on average, 13 of them by over 10, and by at most 26. Converging and vibrating the structures again in a triple-zeta basis on every atom moved 21 smaller cases' barriers by 1.2 kJ/mol (1.4%) on average, and by at most 4. The forces leave out the grid's response. Adding it, on a finer grid, moved 34 structures' free energies by 0.3 kJ/mol on average (0.4% of a typical barrier), and by at most 3.", "separate_reactants": {"about": "The zero of every level is the cluster alone at 1 mol/L, and the etchant together with its waters at 18.4 mol/L, which is pure water's 55.3 shared among such clusters, each in the continuum.", "cluster": {"centre": "Si2", "centre's_charge": 0.2, "centre's_neighbours": [{"atoms": "Si2–Si3", "group": "SiH₃, which leaves", "length_ang": 2.348, "bond_order": 1.01, "charge": 0.4}, {"atoms": "Si2–Si1", "group": "SiH₃", "length_ang": 2.347, "bond_order": 1.01, "charge": 0.4, "angle_from_the_leaving_atom": 111}, {"atoms": "Si2–H7", "group": "H", "length_ang": 1.489, "bond_order": 0.96, "charge": -0.11, "angle_from_the_leaving_atom": 110}, {"atoms": "Si2–H8", "group": "H", "length_ang": 1.489, "bond_order": 0.96, "charge": -0.11, "angle_from_the_leaving_atom": 110}], "highest_filled_eV": -9.796, "lowest_empty_eV": 1.121}, "etchant_with_its_waters": {"molecules": "3 H₂O", "highest_filled_eV": -11.383}}, "mechanism": "direct: no adduct of the new group was found to lie on the path", "lowest_path_found": [{"point": "the reactants' complex", "molecules": "Si₃H₈ + 3 H₂O", "free_energy_at_25_C_kJ_per_mol": {"ωB97M-V": 24.0, "PBE0-D3(BJ)": 23.2, "r²SCAN-D4": 23.3, "LC-ωPBE-D3(BJ)": 22.8, "CCSD(T)": 26.7, "ωB97M-V in C-PCM": 30.4}, "energy_without_thermal_terms_by_ωB97M-V_kJ_per_mol": -18.6, "centre": "Si2", "centre's_charge": 0.19, "centre's_neighbours": [{"atoms": "Si2–Si3", "group": "SiH₃, which leaves", "length_ang": 2.348, "bond_order": 1.01, "charge": 0.39}, {"atoms": "Si2–Si1", "group": "SiH₃", "length_ang": 2.348, "bond_order": 1.01, "charge": 0.39, "angle_from_the_leaving_atom": 110}, {"atoms": "Si2–H10", "group": "H", "length_ang": 1.487, "bond_order": 0.96, "charge": -0.11, "angle_from_the_leaving_atom": 111}, {"atoms": "Si2–H11", "group": "H", "length_ang": 1.49, "bond_order": 0.96, "charge": -0.11, "angle_from_the_leaving_atom": 109}], "imaginary_modes_counted_as_real_per_cm": ["48i"]}, {"point": "saddle 1", "what": "Between the two ends of its descents, Si2–O6 forms, Si2–Si3 breaks and H19 moves from O6 to Si3.", "unstable_mode_per_cm": "106i", "that_mode_mostly_changes": ["Si2–Si3"], "free_energy_at_25_C_kJ_per_mol": {"ωB97M-V": 151.3, "PBE0-D3(BJ)": 146.0, "r²SCAN-D4": 142.7, "LC-ωPBE-D3(BJ)": 163.8, "CCSD(T)": 168.1, "ωB97M-V in C-PCM": 161.7}, "energy_without_thermal_terms_by_ωB97M-V_kJ_per_mol": 102.9, "centre": "Si2", "centre's_charge": 0.7, "centre's_neighbours": [{"atoms": "Si2–Si3", "group": "SiH₃, which leaves", "length_ang": 2.937, "bond_order": 0.37, "charge": -0.13}, {"atoms": "Si2–Si1", "group": "SiH₃", "length_ang": 2.334, "bond_order": 0.97, "charge": 0.33, "angle_from_the_leaving_atom": 80}, {"atoms": "Si2–O6", "group": "OH", "length_ang": 1.724, "bond_order": 0.62, "charge": -0.83, "hydrogen_bonds_accepted": 1, "angle_from_the_leaving_atom": 83}, {"atoms": "Si2–H10", "group": "H", "length_ang": 1.486, "bond_order": 0.9, "charge": -0.16, "angle_from_the_leaving_atom": 80}, {"atoms": "Si2–H11", "group": "H", "length_ang": 1.516, "bond_order": 0.81, "charge": -0.22, "angle_from_the_leaving_atom": 174}]}, {"point": "the products' complex", "molecules": "Si₂H₆O + SiH₄ + 2 H₂O", "free_energy_at_25_C_kJ_per_mol": {"ωB97M-V": -44.9, "PBE0-D3(BJ)": -26.2, "r²SCAN-D4": -37.8, "LC-ωPBE-D3(BJ)": -33.0, "CCSD(T)": -36.0, "ωB97M-V in C-PCM": -44.2}, "energy_without_thermal_terms_by_ωB97M-V_kJ_per_mol": -81.6, "centre": "Si2", "centre's_charge": 0.86, "centre's_neighbours": [{"atoms": "Si2–Si3", "group": "SiH₄, which leaves", "length_ang": 4.12, "bond_order": 0, "charge": 0.58}, {"atoms": "Si2–Si1", "group": "SiH₃", "length_ang": 2.354, "bond_order": 0.96, "charge": 0.33}, {"atoms": "Si2–O4", "group": "OH", "length_ang": 1.654, "bond_order": 0.77, "charge": -0.93, "hydrogen_bonds_accepted": 0}, {"atoms": "Si2–H10", "group": "H", "length_ang": 1.485, "bond_order": 0.93, "charge": -0.16}, {"atoms": "Si2–H11", "group": "H", "length_ang": 1.492, "bond_order": 0.9, "charge": -0.18}]}], "barrier": {"at_25_C_kJ_per_mol": {"ωB97M-V": 151.3, "PBE0-D3(BJ)": 146.0, "r²SCAN-D4": 142.7, "LC-ωPBE-D3(BJ)": 163.8, "CCSD(T)": 168.1, "ωB97M-V in C-PCM": 161.7}, "range_over_the_methods_kJ_per_mol": 25.4, "that_range_as_percent_of_ωB97M-V's_barrier": 17, "by_ωB97M-V_it_runs": "from the separate reactants to saddle 1", "its_parts_by_ωB97M-V_kJ_per_mol": {"energy_in_a_vacuum": 163.5, "the_continuum": -60.6, "zero_point_energy": 4.0, "thermal_enthalpy": -4.2, "minus_T_times_entropy": 48.7}, "the_same_rise_by_the_structures'_B3LYP-D4_kJ_per_mol": 165.8}, "rates": [{"celsius": 25, "barrier_by_ωB97M-V_kJ_per_mol": 151.3, "log10_of_the_rate_per_second_in_pure_water": {"ωB97M-V": -13.7, "PBE0-D3(BJ)": -12.8, "r²SCAN-D4": -12.2, "LC-ωPBE-D3(BJ)": -15.9, "CCSD(T)": -16.7, "ωB97M-V in C-PCM": -15.5}}, {"celsius": 80, "barrier_by_ωB97M-V_kJ_per_mol": 160.4, "log10_of_the_rate_per_second_in_pure_water": {"ωB97M-V": -10.9, "PBE0-D3(BJ)": -10.1, "r²SCAN-D4": -9.6, "LC-ωPBE-D3(BJ)": -12.7, "CCSD(T)": -13.3, "ωB97M-V in C-PCM": -12.4}}, {"celsius": 160, "barrier_by_ωB97M-V_kJ_per_mol": 173.7, "log10_of_the_rate_per_second_in_pure_water": {"ωB97M-V": -8.0, "PBE0-D3(BJ)": -7.3, "r²SCAN-D4": -6.9, "LC-ωPBE-D3(BJ)": -9.5, "CCSD(T)": -10.0, "ωB97M-V in C-PCM": -9.2}}], "another_path": {"mechanism": "direct: no adduct of the new group was found to lie on the path", "points": ["the reactants' complex", {"point": "held point 1", "what": "No lower saddle was found for this part, in which Si2–O5 forms, Si2–Si3 breaks and H18 moves from O5 to O4. In its place this is the structure relaxed with Si2–Si3 held apart, from which DFT falls to the bonded side when it's let go.", "force_left_on_that_bond_eV_per_ang": 0.03, "free_energy_at_25_C_kJ_per_mol": {"ωB97M-V": 158.8, "PBE0-D3(BJ)": 162.0, "r²SCAN-D4": 159.5, "LC-ωPBE-D3(BJ)": 178.2, "CCSD(T)": 177.6, "ωB97M-V in C-PCM": 170.7}, "energy_without_thermal_terms_by_ωB97M-V_kJ_per_mol": 112.6, "centre": "Si2", "centre's_charge": 0.83, "centre's_neighbours": [{"atoms": "Si2–Si3", "group": "SiH₃, which leaves", "length_ang": 3.819, "bond_order": 0.05, "charge": -0.3}, {"atoms": "Si2–Si1", "group": "SiH₃", "length_ang": 2.343, "bond_order": 0.99, "charge": 0.36, "angle_from_the_leaving_atom": 67}, {"atoms": "Si2–O5", "group": "OH", "length_ang": 1.695, "bond_order": 0.69, "charge": -0.84, "hydrogen_bonds_accepted": 1, "angle_from_the_leaving_atom": 79}, {"atoms": "Si2–H10", "group": "H", "length_ang": 1.493, "bond_order": 0.89, "charge": -0.17, "angle_from_the_leaving_atom": 175}, {"atoms": "Si2–H11", "group": "H", "length_ang": 1.481, "bond_order": 0.92, "charge": -0.16, "angle_from_the_leaving_atom": 72}]}, {"point": "intermediate 1", "what": "an intermediate with the bond broken and a new group on the centre", "molecules": "Si₂H₆O + SiH₃⁻ + H₃O⁺ + H₂O", "free_energy_at_25_C_kJ_per_mol": {"ωB97M-V": 135.6, "PBE0-D3(BJ)": 130.0, "r²SCAN-D4": 122.8, "LC-ωPBE-D3(BJ)": 148.7, "CCSD(T)": 151.2, "ωB97M-V in C-PCM": 145.4}, "energy_without_thermal_terms_by_ωB97M-V_kJ_per_mol": 91.3, "centre": "Si2", "centre's_charge": 0.84, "centre's_neighbours": [{"atoms": "Si2–Si3", "group": "SiH₃, which leaves", "length_ang": 4.037, "bond_order": 0, "charge": -0.25}, {"atoms": "Si2–Si1", "group": "SiH₃", "length_ang": 2.352, "bond_order": 0.97, "charge": 0.34, "angle_from_the_leaving_atom": 73}, {"atoms": "Si2–O4", "group": "OH", "length_ang": 1.681, "bond_order": 0.71, "charge": -0.86, "hydrogen_bonds_accepted": 1, "angle_from_the_leaving_atom": 52}, {"atoms": "Si2–H10", "group": "H", "length_ang": 1.486, "bond_order": 0.91, "charge": -0.16, "angle_from_the_leaving_atom": 93}, {"atoms": "Si2–H11", "group": "H", "length_ang": 1.483, "bond_order": 0.94, "charge": -0.14, "angle_from_the_leaving_atom": 154}]}, {"point": "saddle 2", "what": "Between the two ends of its descents, H17 moves from O5 to O6 and H20 moves from O6 to Si3.", "unstable_mode_per_cm": "402i", "that_mode_mostly_changes": ["O6–H17", "O5–H17"], "free_energy_at_25_C_kJ_per_mol": {"ωB97M-V": 131.0, "PBE0-D3(BJ)": 124.5, "r²SCAN-D4": 116.6, "LC-ωPBE-D3(BJ)": 142.9, "CCSD(T)": 147.8, "ωB97M-V in C-PCM": 140.3}, "energy_without_thermal_terms_by_ωB97M-V_kJ_per_mol": 91.5, "note": "By ωB97M-V, with the thermal terms, it lies under a neighbouring minimum, and so is no barrier from that side.", "centre": "Si2", "centre's_charge": 0.84, "centre's_neighbours": [{"atoms": "Si2–Si3", "group": "SiH₃, which leaves", "length_ang": 4.036, "bond_order": 0, "charge": -0.24}, {"atoms": "Si2–Si1", "group": "SiH₃", "length_ang": 2.352, "bond_order": 0.97, "charge": 0.34, "angle_from_the_leaving_atom": 74}, {"atoms": "Si2–O4", "group": "OH", "length_ang": 1.679, "bond_order": 0.72, "charge": -0.87, "hydrogen_bonds_accepted": 1, "angle_from_the_leaving_atom": 53}, {"atoms": "Si2–H10", "group": "H", "length_ang": 1.486, "bond_order": 0.91, "charge": -0.16, "angle_from_the_leaving_atom": 89}, {"atoms": "Si2–H11", "group": "H", "length_ang": 1.483, "bond_order": 0.94, "charge": -0.14, "angle_from_the_leaving_atom": 157}], "other_changing_bonds": [{"atoms": "Si3–H20", "length_ang": 2.297, "bond_order": 0.18}, {"atoms": "O5–H17", "length_ang": 1.171, "bond_order": 0.45}, {"atoms": "O6–H17", "length_ang": 1.251, "bond_order": 0.38}, {"atoms": "O6–H20", "length_ang": 1.022, "bond_order": 0.68}]}, "the products' complex"], "barrier_at_25_C_kJ_per_mol": {"ωB97M-V": 158.8, "PBE0-D3(BJ)": 162.0, "r²SCAN-D4": 159.5, "LC-ωPBE-D3(BJ)": 178.2, "CCSD(T)": 177.6, "ωB97M-V in C-PCM": 170.7}}, "net_reaction": {"about": "That bond's reaction with the neutral reagent, between separate molecules in the continuum with no explicit water, each at 1 mol/L but for water, which is pure. Against eight measured equilibria, ωB97M-V's net reactions are 28 kJ/mol (109%) too favourable for the four in which HF replaces a borate's OH, and 6 (47%) off on average for the rest.", "smiles": "O + [SiH3][SiH2][SiH3] >> O[SiH2][SiH3] + [SiH4]", "free_energy_at_25_C_kJ_per_mol": {"ωB97M-V": -72.9, "PBE0-D3(BJ)": -51.1, "r²SCAN-D4": -63.9, "LC-ωPBE-D3(BJ)": -58.8, "CCSD(T)": -66.5, "ωB97M-V in C-PCM": -77.0}, "energy_without_thermal_terms_by_ωB97M-V_kJ_per_mol": -57.0}, "other_saddles_or_held_points": {"about": "These are the structures' own B3LYP-D4 energies, with no thermal terms, above the reactants' complex. None is on the paths above.", "list": [{"between": ["the reactants' complex", "an intermediate with the bond broken and a new group on the centre"], "is_a_saddle": false, "energy_kJ_per_mol": 142.9, "changing_bonds_ang": ["Si–Si 3.82"]}]}, "starts_in_the_search": 7687, "series": ["Si–SiH₃, with H or SiH₃ on the centre, in which what changes is the number of SiH₃ groups on the centre", "Si(SiH₃)–SiH₃, with H or OH on the centre, in which what changes is the number of OH groups on the centre", "Si(SiH₃)–SiH₃, with H or F on the centre, in which what changes is the number of F groups on the centre", "MH₂ with two M′H₃ groups, one of which leaves, in which what changes is the elements M and M′", "SiH₂(SiH₃)–SiH₃ with each etchant"], "structures_ang": {"the separate cluster": ["Si 0.111 -1.782 0.814", "Si -0.860 0.305 0.353", "Si 0.521 1.559 -1.073", "H 0.327 -2.533 -0.451", "H 1.427 -1.596 1.481", "H -0.759 -2.597 1.703", "H -2.189 0.105 -0.289", "H -1.071 1.049 1.626", "H -0.070 2.893 -1.359", "H 0.709 0.839 -2.360", "H 1.854 1.757 -0.445"], "the reactants' complex": ["Si 2.342 -0.299 0.680", "Si 0.695 1.374 0.646", "Si 0.207 1.985 -1.568", "O -3.030 0.374 -0.738", "O -1.260 -1.759 -0.721", "O -0.698 -2.234 1.944", "H 3.622 0.241 0.150", "H 2.579 -0.801 2.060", "H 1.930 -1.444 -0.174", "H -0.529 0.894 1.341", "H 1.198 2.569 1.380", "H -0.911 2.962 -1.634", "H -0.153 0.790 -2.374", "H 1.411 2.610 -2.178", "H -2.381 -0.368 -0.762", "H -3.089 0.677 -1.656", "H -0.992 -1.925 0.214", "H -0.434 -1.559 -1.187", "H -0.649 -1.404 2.444", "H 0.141 -2.682 2.132"], "saddle 1": ["Si 1.982 -0.036 0.371", "Si -0.145 0.397 1.229", "Si -0.004 -2.498 1.702", "O 0.240 2.010 -2.591", "O -2.011 1.083 -1.874", "O -1.541 -0.028 0.310", "H 1.840 -0.703 -0.954", "H 2.763 -0.940 1.258", "H 2.814 1.187 0.140", "H -0.243 0.363 2.712", "H -0.356 1.871 0.945", "H 0.770 -3.521 0.889", "H -1.191 -3.358 2.108", "H 0.791 -2.538 2.992", "H 0.858 1.284 -2.782", "H 0.654 2.507 -1.866", "H -2.636 1.820 -1.751", "H -1.099 1.481 -2.176", "H -1.635 -1.000 0.274", "H -1.853 0.617 -0.936"], "the products' complex": ["Si 0.920 -1.052 1.790", "Si 1.930 0.852 0.842", "Si -1.986 1.935 0.153", "O 1.292 1.256 -0.630", "O 0.798 -0.768 -2.308", "O -1.252 -2.256 -1.241", "H 1.159 -2.253 0.944", "H -0.548 -0.883 1.951", "H 1.513 -1.308 3.132", "H 1.745 2.032 1.724", "H 3.396 0.595 0.738", "H -1.911 0.543 -0.348", "H -1.563 2.879 -0.910", "H -3.390 2.234 0.535", "H -1.119 2.090 1.344", "H 0.052 -1.311 -1.951", "H 1.099 0.522 -1.276", "H 0.504 -0.477 -3.185", "H -1.739 -1.673 -0.636", "H -0.899 -2.956 -0.669"], "held point 1": ["Si -0.375 2.065 -0.634", "Si 1.415 1.670 0.826", "Si -1.717 -0.344 1.678", "O 1.442 -1.480 -1.347", "O 1.983 0.092 0.585", "O -0.954 -2.148 -1.358", "H -1.542 2.635 0.082", "H 0.061 3.082 -1.642", "H -0.768 0.855 -1.394", "H 2.569 2.557 0.497", "H 1.089 1.893 2.254", "H -2.387 -1.250 0.617", "H -1.829 -1.394 2.792", "H -3.027 0.373 2.024", "H 1.621 -1.004 -2.178", "H 0.414 -1.759 -1.337", "H 2.851 -0.136 0.957", "H 1.643 -0.837 -0.569", "H -1.443 -1.759 -0.594", "H -1.048 -3.111 -1.262"], "intermediate 1": ["Si -1.047 2.329 0.480", "Si -2.134 0.244 0.535", "Si 1.685 -0.382 1.687", "O -1.091 -0.985 0.059", "O -0.369 -1.542 -2.312", "O 1.920 -0.835 -1.680", "H -0.091 2.479 1.607", "H -0.309 2.483 -0.801", "H -2.058 3.418 0.577", "H -2.665 -0.045 1.893", "H -3.255 0.203 -0.435", "H 2.568 0.851 1.737", "H 0.877 -0.135 2.950", "H 2.667 -1.403 2.236", "H -0.150 -0.892 0.441", "H -0.804 -1.335 -1.400", "H 0.651 -1.258 -2.144", "H -0.754 -0.939 -2.973", "H 2.585 -1.540 -1.760", "H 1.775 -0.717 -0.697"], "saddle 2": ["Si -1.044 2.281 0.360", "Si -2.118 0.205 0.617", "Si 1.725 -0.424 1.677", "O -1.128 -1.047 0.094", "O -0.335 -1.408 -2.364", "O 1.876 -0.784 -1.613", "H 0.020 2.477 1.377", "H -0.435 2.369 -0.994", "H -2.038 3.380 0.503", "H -2.518 -0.019 2.031", "H -3.327 0.124 -0.239", "H 2.626 0.789 1.824", "H 0.767 -0.139 2.822", "H 2.599 -1.464 2.356", "H -0.184 -0.980 0.432", "H -0.817 -1.294 -1.485", "H 0.761 -1.113 -2.073", "H -0.696 -0.744 -2.977", "H 2.518 -1.503 -1.747", "H 1.747 -0.707 -0.602"]}, "run_times": ["search by a learned potential (OrbMol-v2) plus a model of solvation, 3 runs (9 to 20 atoms): 46 to 1,200 s each on 16 vCPUs (AMD EPYC).", "convergence of saddles, with the descents to their ends, by B3LYP-D4 in C-PCM water, in PySCF, 5 runs (20 atoms): 306 to 713 s each on 8 vCPUs (AMD EPYC).", "relaxation of the lowest candidates by B3LYP-D4 in C-PCM water, in PySCF, 4 runs (20 atoms): 55 to 475 s each on 8 vCPUs (AMD EPYC, Intel Xeon).", "vibrations by B3LYP-D4 in C-PCM water, in PySCF, 6 runs (20 atoms): 269 to 301 s each on 16 vCPUs (AMD EPYC, Intel Xeon).", "relaxation of the lowest candidates by B3LYP-D4 in C-PCM water, in PySCF, 5 runs (3 to 11 atoms): 15 to 83 s each on 4 vCPUs (AMD EPYC).", "vibrations by B3LYP-D4 in C-PCM water, in PySCF, 5 runs (3 to 11 atoms): 7 to 121 s each on 4 vCPUs (AMD EPYC, Intel Xeon).", "search by a learned potential (OrbMol-v2) plus a model of solvation, 3 runs (3 to 9 atoms): 10 to 26 s each on 4 vCPUs (AMD EPYC).", "def2-TZVPD single points in PySCF, in four functionals in SMD water, and in ωB97M-V also in C-PCM and a vacuum, 11 runs (3 to 20 atoms): 18 to 324 s each on 4 vCPUs (AMD EPYC, Intel Xeon)."]}